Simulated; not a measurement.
{"formula": "Ti2GeC", "space_group": "P6_3/mmc", "property": "relaxed structure and ground state", "method": {"name": "PBE+D3", "program": "dft", "in_general": "The crystal is relaxed with density functional theory in a plane-wave PAW code, using PBE+D3, with spin. That is PBE, a GGA functional, with the D3(BJ) correction for dispersion forces. DFT starts from a learned potential's guess (PET-MAD or PET-OMat) where that lies near the starting structure, and from the starting structure too where the guess goes far. A few collinear magnetic orders are tried wherever a moment survives, and the relaxation keeps the starting symmetry unless such an order lowers it. All this is at 0 K, for perfectly ordered crystals, without zero-point energy, spin–orbit coupling or a Hubbard U."}, "structure": {"cell": {"a": 3.048, "c": 12.875}, "sites": [["Ti", "4f", "1/3", "2/3", 0.5897], ["Ge", "2c", "1/3", "2/3", 0.25], ["C", "2a", 0, 0, 0]], "relaxed_in": "PBE+D3", "starting_structure": "a calculated one from the Materials Project", "before_relaxation": {"space_group": "P6_3/mmc", "cell": {"a": 3.087, "c": 12.916}, "sites": [["Ti", "4f", "1/3", "2/3", 0.5893], ["Ge", "2c", "1/3", "2/3", 0.25], ["C", "2a", 0, 0, 0]]}}, "values": {"volume_Å3_per_atom": 12.95, "density_g_per_cm3": 5.78, "formation_energy_eV_per_atom": -0.879, "band_gap_eV": 0.0, "magnetic_order": "none"}, "notes_on_the_results": {"notes": ["Relaxed Ti₂GeC: space group P6_3/mmc, 8 atoms in the primitive cell, 12.95 Å³ per atom, 5.78 g/cm³", "Neighbours: Ti has 3 C at 2.10 Å, 3 Ge at 2.71 Å and 9 Ti (3 at 2.90 and 6 at 3.05 Å). Ge has 6 Ti at 2.71 Å and 6 Ge at 3.05 Å [anticuboctahedron]. C has 6 Ti at 2.10 Å [CTi₆ octahedron].", "Formation energy: −0.879 eV per atom, from ω-Ti (space group P6/mmm; PBE+D3 puts this form 15 meV per atom lower than hcp Ti), Ge (space group Fd-3m) and graphite (space group P6_3/mmc).", "Magnetism: no moments. No lower state came from starting with parallel spins.", "Band gap (PBE+D3): none, so it is a metal. The density of states at the Fermi level, averaged over about 0.1 eV, is 0.40 per eV per atom."]}, "run_times": {"this_calculation": ["PBE+D3 single point, 5 runs (8 atoms): from 6 s (432 k-points, light settings) to 9 s (1,024 k-points) on 4 vCPUs (AMD EPYC), summing to 37 s.", "PBE+D3 relaxation, 2 runs (8 atoms): 14 s (432 k-points, 6 steps) and 15 s (1,024 k-points, 4 steps) on 4 vCPUs (AMD EPYC).", "PBE+D3 single point with band energies (8 atoms, 507 k-points, bands at 164 k-points): 19 s on 4 vCPUs (AMD EPYC).", "s-dftd3, D3 dispersion energies at several volumes (8 atoms): 1 s on 4 vCPUs (AMD EPYC).", "Together these used 5.7 vCPU-minutes."]}}